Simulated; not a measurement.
{"formula": "V5CrSi2", "space_group": "P-4m2", "property": "magnetic ground state among collinear orders", "method": {"name": "r²SCAN", "program": "dft", "known_error": "On metals of V to Ni other than oxides and halides in our tests, it told rightly whether a magnet has a net moment or is an antiferromagnet in 82 of 96, made strong magnets' net moments 14% too large on average, and gave moments to 13 of 22 that have no magnetic order. Its competing phases and elements may have used any of our builds. Put on one zero, their energies agreed within 0.13 meV per atom in nine of ten, but about one magnetic run in fifty ended in another state."}, "notes": ["The moments are spins alone, and a site's is that within a sphere whose radius is about 0.4 of its atom's shortest bond.", "A label such as V1 counts that element's sites, in the structure's order.", "r²SCAN puts the magnetic metals Cr, Fe and Co too low in energy beside many of their compounds, so one that has been made can seem unstable, most of all where that element is among its competing phases.", "Plain r²SCAN's moments in the antiferromagnetic metals that we tested were about right where the measured ones are large, but 1 to 2 μB too high where those are about 2 μB or less. Plain r²SCAN also gives moments, small or large, to many metals that have no magnetic order."], "caution": "Some of these results are doubtful; see the notes after them.", "values": {"magnetic_order": "antiferromagnetic", "kind_of_order_is_decided_in_this_method": true, "net_moment_μB_per_formula_unit": 0.0, "site_moments_μB": {"V1": [0.55, -0.55], "Cr": [1.08, -1.08]}, "list_of_orders": [{"order": "the ground state's order (spins opposed in all of the Cr–V1 pairs at 2.33 Å, all of the V1–V1 pairs at 4.63 Å and none at 4.67 Å)", "energy_meV_per_magnetic_atom": -1.2}, {"order": "spins opposed in all of the Cr–V1 pairs at 2.33 Å, none of the V1–V1 pairs at 4.63 Å and none at 4.67 Å (0.2 μB on V and 0.6 μB on Cr)", "energy_meV_per_magnetic_atom": 0}, {"order": "no moments", "energy_meV_per_magnetic_atom": 1.2}]}, "structure": {"cell": {"a": 4.648, "c": 4.649}, "sites": [["V", "1a", 0, 0, 0], ["V", "4k", 0.2525, 0.5, 0.2506], ["Cr", "1d", 0, 0, 0.5], ["Si", "2g", 0, 0.5, 0.7506]], "relaxed_in": "r²SCAN", "starting_structure": "a calculated one from the Open Quantum Materials Database"}, "ground_state": {"method": "r²SCAN", "program": "dft", "energy_above_hull_meV_per_atom": 1}, "notes_on_the_results": {"notes": ["By their coarse meshes of k-points, the list's energies can be several meV off.", "Spins are opposed in all of the Cr–V1 pairs at 2.32 Å. The spins form alternating (112) layers, 1.9 Å apart.", "This is the lowest state found from 20 collinear starts. The list's distances and energies, per magnetic atom, are from rougher runs with fewer k-points, on the structure relaxed from parallel spins. With the two compared states relaxed and with the full k-points, this state lies 6.0 meV per magnetic atom below the state that parallel spins led to. Some spins of a parallel start turned over by themselves, so there is no relaxed parallel state to compare with. The atoms that count as magnetic here are 1/5 of the V and all of the Cr."]}}